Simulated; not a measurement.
{"formula": "Sr2SmSbO6", "space_group": "P2_1/c", "property": "point defect", "of": {"defect": "Sr on Sm's site"}, "method": {"name": "HSE06 supercell at one k-point, with the atoms held where r²SCAN left them after a search in PBEsol, and corrected for its size", "program": "VASP 6.6.1, with our DFT code for the band gap and the permittivities, and pydefect 0.10.1 for the correction", "known_error": "This sort of defect wasn't checked systematically, but donors' levels deeper than 0.1 eV were 0.3 eV from measured ones on average, and anion vacancies' 0.5 eV; it binds localised holes less deeply than our study in r²SCAN, by up to 2 eV in the widest gaps."}, "notes": ["Charges from +3 to −1 were calculated, in a supercell of 80 atoms whose images lie 11.7 Å apart. There, at one mean-value k-point, away from Γ, VASP relaxed 15 defect structures with PBEsol, and then, with r²SCAN, the best at each charge that the defect held. A relaxation stops, often at its first step in the second functional, once it is predicted to gain under 4 meV more in the first or 8 meV in the second, and that gain is counted. One that runs out of steps may have up to 50 meV left. The size correction (after Kumagai and Oba) uses a static permittivity of 15.8 to 18.6 by axis.", "This Sr has no valence electron left to give once the defect's charge is −1, so at +1 the further holes are on the host's atoms. Only the nearest neighbours are listed, so longer bonds may be left out.", "The remaining notes are on the crystal's structure and ground state.", "Sm is calculated as trivalent, with its 4f electrons held in the core, so their moment and levels are left out. Its PAW file is pslibrary's, regenerated with an added f projector that was set by agreement with VASP.", "Sm's empty 4f level may really lie below the conduction band, and narrow the gap.", "The gap in r²SCAN is usually too narrow, unless a real 4f level lies inside it.", "The ground state's values with spin–orbit coupling are our DFT code's without it, plus the changes that VASP finds in r²SCAN, since our DFT code can't add it with our PAW files that hold 4f electrons in the core."], "caution": "Some of these results are doubtful; see the notes after them.", "structure": {"cell": {"a": 5.859, "b": 5.948, "c": 10.159, "beta": 124.89}, "sites": [["Sr", "4e", 0.2602, 0.0388, 0.7503], ["Sm", "2a", 0, 0, 0], ["Sb", "2d", 0.5, 0, 0.5], ["O", "4e", 0.1845, 0.0268, 0.2691], ["O", "4e", 0.2714, 0.6933, 0.0429], ["O", "4e", 0.3582, 0.2276, 0.0473]], "relaxed_in": "r²SCAN", "starting_structure": "a calculated one from the Materials Project"}, "values": {"host_band_gap_eV": 5.63, "stable_charges": [1, 0, -1], "transition_levels": [{"charges": "+1/0", "above_valence_band_eV": 0.65, "below_conduction_band_eV": 4.98}, {"charges": "0/-1", "above_valence_band_eV": 0.7, "below_conduction_band_eV": 4.93}]}, "ground_state": {"method": "r²SCAN", "program": "our DFT code", "energy_above_hull_meV_per_atom": 0, "magnetic_order_without_4f_moments": "none"}, "notes_on_the_results": {"notes": ["VASP then ran HSE06 on three of the defect's structures and on the perfect cell, with the atoms held. Those are the states that were stable in r²SCAN or might become so, and the hybrid hasn't tested any other charge. The valence-band top is the perfect cell's highest level, moved by r²SCAN's step from its k-point to the true top, and the gap of 5.6 eV is HSE06's by our DFT code. These values leave out spin–orbit coupling, which hardly changes the ground state's gap. The 4f electrons of Sm are held in the core, so any band edge, level or trapping that they would bring is left out.", "As the Fermi level rises through the gap, the defect's charge goes from +1 to 0, then −1. (+1/0) lies 0.65 eV above the valence-band top and 4.98 eV below the conduction-band bottom. (0/−1) lies 0.70 eV above the valence-band top and 4.93 eV below the conduction-band bottom.", "Counting from the valence-band top, the study from r²SCAN's energies, in the same gap, has (+1/0) unsettled at 0.05 eV; (0/−1) at 1.14 eV. That study's energy at a charge of 0 isn't plain r²SCAN's, whose self-interaction tends to spread a carrier. The trapped hole's energy is taken from its orbital, as calculated in the same structure without that carrier.", "At a charge of −1, it has 6 O at 2.37 to 2.40 Å, where Sm had 6 O at 2.30 Å. At a charge of 0, with one unpaired electron and 89% of the atoms' spin on two O, it has 6 O at 2.36 to 2.53 Å, where Sm had 6 O at 2.30 Å. At a charge of +1, it has 6 O at 2.34 to 2.54 Å, where Sm had 6 O at 2.30 Å, and one O atom has moved 1.0 Å off its site, and two O have formed a bond of 1.53 Å.", "At a charge of +1, HSE06 leaves a force of 0.7 eV/Å, net of any in the perfect cell, on an atom, so that state might gain up to some tenths of an eV by relaxing. With self-interaction taken out, the study in r²SCAN traps a hole 1.14 eV from the valence-band top, at a charge of 0. Methods can differ by half an eV or more on such a carrier, even on one structure.", "The charge 0 is stable by only 0.02 eV, which is within this method's error, so it may not be stable at all. In the study in r²SCAN, the last hole at a charge of +1 is bound hardly more deeply, if at all, than one that traps itself in the perfect crystal, which gains 0.67 eV with its self-interaction avoided. So it may belong or pass to the host, and that charge may not be stable. HSE06 often makes so wide a gap too narrow, by a few tenths of an eV or, in the widest, by over 2 eV, so levels may lie further from one edge or both than is given, and one just inside the true gap may be missed.", "The remaining notes are on the crystal's structure and ground state.", "Learned potentials relaxed some other structures of this formula and put them higher, and DFT didn't calculate them, so one may still be lower."]}, "run_times": {"this_property": ["Our DFT code, r²SCAN single point (20 atoms, 36 k-points): 9 s on 4 vCPUs (Intel Xeon).", "Our DFT code, HSE06 single point with band energies (20 atoms, 24 k-points, bands at 3 k-points): 2.2 min on 16 vCPUs (Intel Xeon).", "Our DFT code, r²SCAN single point with band energies (20 atoms, 64 k-points, bands at 4 k-points): 31 s on 4 vCPUs (Intel Xeon).", "Our DFT code, r²SCAN DFPT Γ-point phonons, permittivity and Born charges with their ground state (20 atoms, 36 k-points, 144-point k-mesh for the field's response in a reduced basis): 7.5 min on 16 vCPUs (AMD EPYC).", "pydefect, finite-size charge corrections, 24 runs: 1 to 3 s each on 4 vCPUs (AMD EPYC), summing to 51 s.", "Its runs, timed or not, include those on the perfect crystal, and the semilocal search for the defect's structures."]}}